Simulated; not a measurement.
{"subject": "Diffusion of one Ru adatom on W(110)", "series": ["Adatoms on W(110), in which the adatom changes", "Ru adatoms on metals' bcc (110) faces, in which the substrate's metal changes"], "substrate": "The cell has W₆₄ and one adatom, in 10.95 × 10.95 Å at 109°, and is 22.2 Å high. It was cut from the bcc crystal (a = 3.162 Å in r²SCAN+rVV10), with close-packed rows along x, and its lowest 32 atoms are held. The clean slab was relaxed in each semilocal method, also from one random shake, which found nothing lower by over 0.02 eV. No other reconstruction was tried, whatever the real face does.", "method": {"r²SCAN+rVV10": "Plane-wave PAW in the DFT code, with a cutoff of 450 eV (the middle of a smooth one), 3 × 3 k-points centred on Γ, Gaussian smearing of 0.15 eV extrapolated to zero, and a dipole correction. Sites and saddles were run without spin, unless a test of each found a lower magnetic state. Each site and saddle is converged to 0.03 eV/Å on DFT's own forces, and each saddle's DFT curvature along its path is negative or nearly zero, unless a doubt says otherwise. Forces had an SCF tolerance of 1e-6 eV an atom, which is looser than the default. Each energy had the default, and the program's search for lower electronic states.", "PBEsol": "Converged in the same way at its own lattice constant (-0.2%), with a cutoff of 420 eV. Its points began at r²SCAN+rVV10's, and it had no search of its own for other sites or paths.", "RPBE": "Converged in the same way at its own lattice constant (+1.1%), with a cutoff of 420 eV. Its points began at r²SCAN+rVV10's, and it had no search of its own for other sites or paths.", "search": "The learned potential PET-MAD-S v1.6.0 and then PET-OMat-S v1.0.0, corrected to this case's 9 r²SCAN+rVV10 points, proposed the structures. From 6 unlike places it found 1 site and traced 2 paths between sites, and 2 exchanges with one surface atom, of which DFT followed the lowest if it came within about 0.6 eV of the hops. Every energy here is DFT's, but which sites a saddle joins, and the stability of each point in other directions, rest on that corrected potential. An exchange that DFT didn't follow can still end far below the adatom's lowest site.", "left_out": "The energies have no zero-point or thermal part, and no spin–orbit coupling. The cell is neutral, and the surface has no defects but those named."}, "known_errors": ["Against 87 measured barriers on flat faces, mostly of metals, r²SCAN+rVV10's median error is 26% (0.08 eV), more often too high than too low, which misses our mark of 20%. Between cases that share an adatom or a substrate and differ by over 0.1 eV, it has the right order in 169 of 186 pairs, with a mean error of 47% of the mean difference. The measurements have errors too, and those of different laboratories sometimes differ severalfold. On the 67 that all three have, the median errors are 25% in r²SCAN+rVV10, 26% in PBEsol and 19% in RPBE.", "Against 26 measured adsorption energies of metal atoms, nearly all on metals, r²SCAN+rVV10's median error is 26% (0.53 eV; always guessing the measured median gives 15%), and it binds too strongly in 21. That misses our mark of 10%.", "A harder search from other starts, begun on another potential, was made for 24 random cases of this sort. It changed none of 31 barriers by over 0.03 eV, and 2 more had a value in only one of the searches. Rearranged structures are only met by chance, and it met one over 0.1 eV below the usual search's lowest in 1 of those cases. In one its lowest site was 1.6 eV (20%) higher.", "In 15 random cases on flat metals, two more layers with a finer k-mesh and more vacuum changed barriers by a mean of 0.01 eV (2% of their mean size) and at most 0.03 eV, and adsorption energies by a mean of 0.04 eV (1% or less of their mean size) and at most 0.14 eV. In 1 case the larger cell gave no barrier. In one more the two cells' lowest sites were unlike structures, 2.8 eV apart.", "In 11 random cases on flat metals, a wider cell changed barriers by a mean of 0.01 eV (3% of their mean size) and at most 0.07 eV, and adsorption energies by a mean of 0.04 eV (1% of their mean size) and at most 0.11 eV. In one more the two cells' lowest sites were unlike structures, 1.1 eV apart."], "meanings": "An adsorption energy is from the clean slab and the free atom, and is negative where the atom binds. A barrier for hopping is the highest saddle on the lowest route that was found from the adatom's lowest site to a copy of it, less that site's energy. A structure counts as rearranged, and not as a site, if an atom of the slab has left its place, or if the adatom lies over 2 Å below where it would touch the slab from above (by covalent radii).", "energies_eV": {"barrier for hopping, in the easiest direction": {"r²SCAN+rVV10": 0.876, "PBEsol": 0.876, "RPBE": 0.814}, "adsorption energy": {"r²SCAN+rVV10": -6.701, "PBEsol": -7.64, "RPBE": -6.224}}, "agreement_between_methods": ["The barrier for hopping spans 0.062 eV among these 3 methods, or 7% of their mean size.", "The adsorption energy spans 1.416 eV among these 3 methods, or 21% of their mean size.", "They agree on the sign of each energy that more than one of them gives."], "rates_per_second": {"about": "At 25, 100, 250 and 400 °C, for crossing one copy of that saddle from the site that its barrier counts from, by transition-state theory with no tunnelling or recrossing. Every method takes r²SCAN+rVV10's prefactors, which treat the adatom alone, on a held slab, as a quantum harmonic oscillator. The prefactors haven't been checked against measurements, and an error of 0.1 eV in a barrier changes a rate 49-fold at 25 °C and 5.6-fold at 400 °C.", "hopping, in the easiest direction": {"prefactor": "1.8e12, 1.8e12, 1.8e12, 1.8e12 (from vibrations of 1.8, 4.0 and 7.2 THz at the site, and 4.0 and 7.2 THz across the saddle)", "r²SCAN+rVV10": "2.8e-3, 2.6e0, 6.5e3, 4.9e5", "PBEsol": "2.8e-3, 2.6e0, 6.5e3, 4.9e5", "RPBE": "3.1e-2, 1.8e1, 2.6e4, 1.4e6", "fastest_over_slowest": "11, 6.9, 4, 2.9"}}, "routes_in_r²SCAN+rVV10": {"barrier for hopping, in the easiest direction": "Routes of this height span the whole plane. On the corrected potential one of them has 1 move, of 2.7 Å, and advances by (2.7, 0.0) Å."}, "sites_and_saddles_in_r²SCAN+rVV10": {"lowest site": {"place": "a long bridge (the lattice's own site)", "nearest_neighbours_A": "2 W at 2.40, 2 W at 2.80", "height_over_the_clean_slab's_outermost_atom_A": 1.8, "most_displaced_atom_of_the_slab": "W, by 0.08 Å", "adatom's_Bader_charge_e": -0.64, "adatom's_Hirshfeld_moment_muB": 0.0, "change_in_the_work_function_eV": -0.37, "atoms_around_the_adatom_A": "Ru 0.00 0.00 0.00; W -0.94 -1.33 -1.77; W 0.94 1.33 -1.77; W 1.80 -1.27 -1.73; W -1.80 1.28 -1.73; W 0.00 0.00 -3.96"}, "saddle of the hop": {"energy_over_the_lowest_site_eV": 0.876, "place": "a short bridge", "nearest_neighbours_A": "2 W at 2.34", "height_over_the_clean_slab's_outermost_atom_A": 1.85, "most_displaced_atom_of_the_slab": "W, by 0.09 Å", "adatom's_Bader_charge_e": -0.55, "adatom's_Hirshfeld_moment_muB": 0.0, "change_in_the_work_function_eV": -0.33, "adatom's_rough_share_of_the_motion_along_the_path": 0.94, "atoms_around_the_adatom_A": "Ru 0.00 0.00 0.00; W 0.47 -1.38 -1.84; W -0.47 1.38 -1.84; W -2.26 -1.27 -1.79; W 2.26 1.27 -1.79; W -3.20 1.31 -1.82; W 3.20 -1.31 -1.82"}}, "clean_surface": {"work_function_eV": {"r²SCAN+rVV10": 4.98, "PBEsol": 4.91, "RPBE": 4.67}, "top_layer's_d_band_centre_from_the_Fermi_level_eV": {"r²SCAN+rVV10": {"W": 0.0}}}, "free_atom": {"moment_muB": {"r²SCAN+rVV10": 4.0, "PBEsol": 4.0, "RPBE": 4.0}}, "run_times": ["r²SCAN+rVV10 relaxation of a bulk metal in the DFT code (1 atoms): 9 s on 8 vCPUs (AMD EPYC).", "r²SCAN+rVV10 relaxation of a clean slab (64 atoms): 432 s on 16 vCPUs (AMD EPYC).", "search for sites and paths on the learned potential PET-MAD-S v1.6.0 (65 atoms): 173 s on 8 vCPUs (AMD EPYC).", "r²SCAN+rVV10 single points that steer the search in the DFT code, 3 runs (65 atoms): 32 to 196 s each on 16 vCPUs (AMD EPYC).", "search for sites and paths on the learned potential PET-OMat-S v1.0.0, corrected to the DFT points so far, 5 runs (65 atoms): 56 to 111 s each on 8 vCPUs (AMD EPYC, Intel Xeon).", "r²SCAN+rVV10 points that settle a minimum, and its search for lower states, in the DFT code (65 atoms): 417 s on 16 vCPUs (AMD EPYC).", "r²SCAN+rVV10 points that settle a saddle, and its search for lower states, in the DFT code (65 atoms): 509 s on 16 vCPUs (AMD EPYC).", "r²SCAN+rVV10 single point of a clean slab, with the search for lower states, in the DFT code (64 atoms): 322 s on 16 vCPUs (AMD EPYC).", "r²SCAN+rVV10 states of a free atom in the DFT code (1 atoms): 40 s on 8 vCPUs (AMD EPYC).", "r²SCAN+rVV10 single points for the adatom's vibrations in the DFT code, 2 runs (65 atoms): 160 to 222 s each on 16 vCPUs (AMD EPYC).", "PBEsol relaxation of a bulk metal in the DFT code (1 atoms): 8 s on 8 vCPUs (AMD EPYC).", "PBEsol relaxation of a clean slab, 2 runs (64 atoms): 22 to 196 s each on 16 vCPUs (AMD EPYC).", "PBEsol single point of a clean slab, with the search for lower states, in the DFT code (64 atoms): 198 s on 16 vCPUs (AMD EPYC).", "PBEsol states of a free atom in the DFT code (1 atoms): 14 s on 8 vCPUs (AMD EPYC).", "PBEsol points that settle a minimum, and its search for lower states, in the DFT code (65 atoms): 166 s on 16 vCPUs (AMD EPYC).", "PBEsol points that settle a saddle, and its search for lower states, in the DFT code (65 atoms): 235 s on 16 vCPUs (AMD EPYC).", "RPBE relaxation of a bulk metal in the DFT code (1 atoms): 7 s on 8 vCPUs (AMD EPYC).", "RPBE relaxation of a clean slab, 2 runs (64 atoms): 18 to 209 s each on 16 vCPUs (AMD EPYC).", "RPBE single point of a clean slab, with the search for lower states, in the DFT code (64 atoms): 231 s on 16 vCPUs (AMD EPYC).", "RPBE states of a free atom in the DFT code (1 atoms): 16 s on 8 vCPUs (AMD EPYC).", "RPBE points that settle a minimum, and its search for lower states, in the DFT code (65 atoms): 190 s on 16 vCPUs (AMD EPYC).", "RPBE points that settle a saddle, and its search for lower states, in the DFT code (65 atoms): 211 s on 16 vCPUs (AMD EPYC)."]}